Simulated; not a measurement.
{"material": "HfO2 with Zn on 9.38% of the cation sites and compensating vacancies on 4.69% of the O sites, stress-free", "series": ["HfO2 with 3 X on cation sites and 3 anion vacancies, in a cell of 32 formula units, stress-free: the element X changes", "Fluorite oxides with 3 Zn on cation sites and 3 anion vacancies, in a cell of 32 formula units, stress-free: the host changes", "HfO2 with n Zn on cation sites and n anion vacancies, in a cell of 32 formula units, stress-free: the number n changes"], "method": "Plane-wave PAW DFT in our DFT code, with static nuclei, in a neutral periodic cell of 32 formula units, Hf29Zn3O61. Structures were searched with the learned potential PET-MAD, which also proposed the steps, and relaxed on r²SCAN+rVV10's forces at the k-point (¼, ¼, ¼). Values in r²SCAN, PBEsol and LDA are each relaxed again in that functional, on its own lattice, and HSE06's are single points on the r²SCAN+rVV10 structures. Energies, gaps and charges are taken on four k-points that include Γ, after a search for lower electronic states, which also tries spin in the main method, and in the others if the gap is narrow. A gap is between the last filled and the first empty level there, a defect's included. The smooth cutoff is centred at 570 eV, or 510 eV in HSE06. The cell's edges are free and its angles held. The polar phase's long axis is a, its polar and spacer layers alternate along b, and its polar axis is c. Space groups are those of the pure oxides. The starting state was tested for a plateau by relaxing its atoms further, towards 0.001 eV/Å, and then its cell if they moved, and any fall of over 0.5 meV per formula unit was kept. The reversed states and any minimum on a route weren't tested so. The cations are in one fixed quasi-random arrangement. Coordinations are Hoppe's effective ones, with their weighted bond lengths. The dopants' and vacancies' sites aren't searched again in the reversed state, so it can differ in energy. Uniform reversal is a climbing elastic band on which the rows of anions along c are held in step, as is the ions' net shift along a and b. The atoms are otherwise free. A barrier is its top over the starting state. That top wasn't tested for a second unstable direction, so a lower way may lie beside it. The polarisation is half the charge that a reversal moves along c, by Berry phases. Those phases, and the images' and the reversed state's energies, are at (¼, ¼, ¼). The steepest slope is the field along c at which the band's own path would run downhill throughout. Nothing is relaxed in a field, so it only estimates the intrinsic coercive field. Real films switch by nuclei and moving walls, at lower fields.", "known_errors": ["The checks against measurements give mean differences, for r²SCAN+rVV10 unless another method is named. Our marks were set beforehand. A value's is in brackets, and changes between compositions or stresses have to be within 50% of their size, with 80% going the right way.", "The polarisation by the tetragonal route, against spontaneous ones inferred from Y-doped HfO2 films: 12% off on 3 values (mark 20%). This met our marks.", "That polarisation, against √3 times the remanent one of (111) HfO2 films with Ce, Y or Zr: 2.1 times as large on 5 values (mark 20%); the changes are 46% off; 2 of 2 go the right way. This missed our marks. A remanent value counts only the part of a film that is polar and switches.", "The steepest slope of a uniform reversal's energy against its polarisation, on the route where it's least, against the coercive fields along c of (111) HfO2 films with Ce, Y or Zr: 7.7 times as large on 5 values (mark 50%). This missed our marks. Films switch by nuclei and moving walls.", "Barriers have no measured values. Other dopants weren't checked, nor the effects of vacancies or strain.", "VASP's r²SCAN+rVV10 differs by 4% on 22 barriers (of 74 meV per formula unit on average).", "In undoped crystals, on 24 barriers (of 106 meV per formula unit on average), the differences from the RPA are 5% for r²SCAN+rVV10, 7% for r²SCAN, 5% for PBEsol, 9% for LDA and 12% for HSE06.", "The free path is searched twice, the second time harder, and the lower sound one is kept. ", "Our DFT code warns that the Berry phases' mesh is coarse, but 2×2×4 k-points changed 15 polarisations by 0.3% at most.", "Another quasi-random arrangement of the dopants changed 48 uniform barriers by 11% on average, and 37 meV per formula unit at most."], "starting_state": {"r²SCAN+rVV10": {"a_b_c_A": [5.187, 5.017, 5.05], "volume_per_cation_site_A3": 32.85, "by_element": {"Zn": {"coordination": 4.8, "bond_A": 2.078, "bader_charge_e": 1.37}, "Hf": {"coordination": 6.5, "bond_A": 2.12, "bader_charge_e": 2.72}, "O": {"coordination": 3.4, "bond_A": 2.117, "bader_charge_e": -1.36}}, "mean_anion_shifts_from_fluorite_A": {"tetragonal_along_a": 0.302, "polar_along_c": 0.234, "antipolar_along_c": 0.253}}, "gap_eV": {"r²SCAN+rVV10": 3.86, "HSE06": 5.04}}, "uniform_reversal": {"by the tetragonal structure": {"motion": "The threefold oxygens go back through their fluorite sites, and the same layers end polar.", "no_band_to_a_reversed_state": "In r²SCAN+rVV10 the reversed state distorted past our own limits for counting it as that phase, or changed its variant. It ended 0.21 Å rms from the pure polar phase, with 3 atoms over 0.7 Å from its sites, and 24% of the way to the tetragonal phase.", "r²SCAN+rVV10": {"tetragonal_minimum": "a distorted one, in which only 39% of the Hf and Zr that could have eight bonds keep them", "anions'_mean_travel_against_the_cations_A": 0.284, "effective_charge_of_an_anion_over_that_travel_e": -1.98, "images": {"charge_switched_uC_per_cm2": [0.0, 7.3, 16.8, 25.5, 35.7, 45.7, 52.4], "energy_meV_per_formula_unit": [0.0, 11.6, 20.7, 18.4, 7.9, -9.2, -18.4], "largest_force_left_eV_per_A": 0.04}}, "top": {"r²SCAN+rVV10": {"a_b_c_A": [5.166, 5.043, 5.055], "volume_per_cation_site_A3": 32.92, "by_element": {"Zn": {"coordination": 4.6, "bond_A": 2.069, "bader_charge_e": 1.37}, "Hf": {"coordination": 6.4, "bond_A": 2.119, "bader_charge_e": 2.73}, "O": {"coordination": 3.3, "bond_A": 2.118, "bader_charge_e": -1.36}}, "mean_anion_shifts_from_fluorite_A": {"tetragonal_along_a": 0.275, "polar_along_c": 0.139, "antipolar_along_c": 0.141}}, "gap_eV": {"r²SCAN+rVV10": 4.14, "HSE06": 5.33}}}, "with the layers changing roles": {"motion": "The spacer layers turn polar as the polar ones turn into spacers. Halfway is the Pbcn structure, or the tetragonal one where the antipolar shift vanishes.", "no_band_to_a_reversed_state": "In r²SCAN+rVV10 the reversed state relaxed to a structure nearer to the tetragonal phase. It ended 0.31 Å rms from the pure tetragonal phase, with 1 atom over 0.7 Å from its sites, and 16% of the way to the polar phase."}, "across the cation planes": {"motion": "The threefold oxygens go on through a plane of cations, by the Pbcm structure. That moves charge the opposite way to the other two routes.", "no_band_to_a_reversed_state": "In r²SCAN+rVV10 the reversed state relaxed to a structure nearer to the tetragonal phase. It ended 0.35 Å rms from the pure tetragonal phase, with 4 atoms over 0.7 Å from its sites, and 29% of the way to the polar phase."}}, "run_times": ["tighter r²SCAN+rVV10 relaxations of the phases in our DFT code, 15 runs (93 atoms): 50 to 185 s each on 8 vCPUs (AMD EPYC, Intel Xeon).", "one route's r²SCAN+rVV10 relaxations and elastic bands in our DFT code, with starts and steps from PET-MAD, 3 runs (93 atoms): 440 to 1,335 s each on 8 vCPUs (AMD EPYC, Intel Xeon).", "r²SCAN+rVV10 single points in our DFT code, with a search for lower electronic states and Bader charges (93 atoms): 617 s on 16 vCPUs (AMD EPYC).", "the phases, bands and saddle relaxed again in r²SCAN, in our DFT code, with steps from PET-MAD (93 atoms): 453 s on 8 vCPUs (Intel Xeon).", "tighter r²SCAN relaxations of the phases in our DFT code (93 atoms): 983 s on 8 vCPUs (Intel Xeon).", "r²SCAN single points in our DFT code, with a search for lower electronic states (93 atoms): 236 s on 16 vCPUs (AMD EPYC).", "the phases, bands and saddle relaxed again in PBEsol, in our DFT code, with steps from PET-MAD (93 atoms): 218 s on 8 vCPUs (AMD EPYC).", "tighter PBEsol relaxations of the phases in our DFT code (93 atoms): 232 s on 8 vCPUs (AMD EPYC).", "PBEsol single points in our DFT code, with a search for lower electronic states (93 atoms): 109 s on 16 vCPUs (AMD EPYC 9755).", "the phases, bands and saddle relaxed again in LDA, in our DFT code, with steps from PET-MAD (93 atoms): 382 s on 8 vCPUs (AMD EPYC).", "tighter LDA relaxations of the phases in our DFT code (93 atoms): 203 s on 8 vCPUs (AMD EPYC).", "LDA single points in our DFT code, with a search for lower electronic states (93 atoms): 41 s on 16 vCPUs (AMD EPYC).", "HSE06 single points in our DFT code, with a search for lower electronic states (93 atoms): 53 s on one H100.", "r²SCAN+rVV10 single points in our DFT code, with a search for lower electronic states and Berry phases (93 atoms): 280 s on 16 vCPUs (Intel Xeon 6975P-C).", "r²SCAN+rVV10 single points in our DFT code, with a search for lower electronic states, 2 runs (93 atoms): 329 to 477 s each on 16 vCPUs (Intel Xeon)."]}